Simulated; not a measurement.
{"formula": "PdPt2B", "space_group": "Pnma", "property": "Bader charges", "method": {"name": "r²SCAN, with Bader's analysis of the density", "program": "our DFT code", "known_error": "In our tests on over 100 crystals, our DFT code's and VASP's mean charges of an element differed by 0.01 e in the median, and by about 0.3 e at most, in perchlorates, where our DFT code's match a calculation with all the electrons."}, "notes": ["A Bader charge is not an oxidation state: in a salt it's usually smaller, and in an alloy it also counts how the atoms share the space.", "Our own script averages the atoms' charges, and gives any maximum of the density on a bond between two like atoms of a non-metal or metalloid to those atoms.", "Electrons between the atoms, as in an electride, count as an atom's unless the density has a maximum there.", "The values leave out spin–orbit coupling."], "structure": {"cell": {"a": 5.565, "b": 7.898, "c": 4.802}, "sites": [["Pd", "4c", 0.0329, 0.25, 0.1826], ["Pt", "8d", 0.1812, 0.0715, 0.6929], ["B", "4c", 0.4001, 0.25, 0.9048]], "relaxed_in": "r²SCAN", "starting_structure": "a calculated one from the Open Quantum Materials Database"}, "values": {"mean_charges_e": {"Pd": 0.04, "Pt": -0.26, "B": 0.49}, "mean_basin_volumes_Å3": {"Pd": 14.5, "Pt": 16.3, "B": 5.8}}, "ground_state": {"method": "r²SCAN", "program": "our DFT code", "energy_above_hull_meV_per_atom": 5, "magnetic_order": "none"}, "run_times": {"this_property": ["Our DFT code, r²SCAN single point with Bader charges (16 atoms, 420 k-points): 25 s on 16 vCPUs (Intel Xeon)."]}}